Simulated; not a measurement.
{"formula": "Sr3Ce2ZrP6", "space_group": "C2/m", "property": "band gap", "method": {"name": "HSE06, without phonons or spin–orbit coupling, but for the values that name the coupling", "program": "dft", "known_error": "In our three tests on gaps that end in an empty f level, HSE06 without spin–orbit coupling lay 0 to 1.1 eV above the measured optical gap."}, "notes": ["Coordinates of k are in the reciprocal axes of the conventional cell.", "The remaining notes are on the crystal's structure and ground state.", "r²SCAN leaves the 4f electron of trivalent Ce at the Fermi level, which can make an insulator a metal. A partly filled 4f shell has several states in r²SCAN, and a calculation can end in one that is up to 0.1 eV per atom above the lowest."], "caution": "The crystal's structure or ground state is in some doubt; see the notes after the results.", "values": {"band_gap_eV": 0.74, "gap_type": "indirect", "valence_top_at": "Γ", "conduction_bottom_at": "zone-boundary point k = (0, 1, 0)", "least_direct_gap_eV": 1.19, "least_direct_gap_at": "zone-boundary point k = (0.5, 0.5, −0.5)", "band_gap_with_spin_orbit_eV": 0.72}, "structure": {"cell": {"a": 7.122, "b": 12.336, "c": 7.295, "beta": 109.02}, "sites": [["Sr", "2a", 0, 0, 0], ["Sr", "4g", 0, 0.332, 0], ["Ce", "4h", 0, 0.1664, 0.5], ["Zr", "2d", 0, 0.5, 0.5], ["P", "4i", 0.2509, 0, 0.7156], ["P", "8j", 0.2324, 0.3393, 0.7154]], "relaxed_in": "r²SCAN+rVV10", "starting_structure": "a calculated one from the Alexandria database"}, "ground_state": {"method": "r²SCAN+rVV10", "program": "dft", "energy_above_hull_meV_per_atom": 6, "band_gap_eV": 0.61, "magnetic_order": "none"}, "notes_on_the_results": {"notes": ["The gap with spin–orbit coupling is HSE06's, less the 0.02 eV that the coupling takes from the gap in r²SCAN on this structure.", "The remaining notes are on the crystal's structure and ground state.", "Its Ce comes out tetravalent, with no moment, which is doubtful in a compound without N, O, F or Cl: in our tests Ce was trivalent in all 30 such compounds that had a gap and a measured structure, though most of their formulas ask for that. So the real crystal, if it exists, may have moments on Ce, and then a narrower gap or none, whatever the method's usual error."]}, "run_times": {"this_property": ["HSE06 single point with band energies (12 atoms, 4×4×4 k-mesh, bands at 1 k-point): 2.8 min on 16 vCPUs (Intel Xeon).", "r²SCAN single point, 2 runs (12 atoms): 17 s (36 k-points) and 40 s (135 k-points) on 4 vCPUs (Intel Xeon).", "r²SCAN single point with band energies (12 atoms, 100 k-points, bands at 151 k-points): 21 s on 16 vCPUs (Intel Xeon).", "r²SCAN single point with band energies (12 atoms, 100 k-points, bands at 18 k-points): 19 s on 4 vCPUs (Intel Xeon).", "r²SCAN+SOC single point with band energies (12 atoms, 60 k-points, with a search for the band edges over many further k-points): 14 s on 16 vCPUs (AMD EPYC).", "Together these used 59 vCPU-minutes.", "Of these, the runs added for a study of the band edges with spin–orbit coupling (methods run: r²SCAN, r²SCAN+SOC) used 14 vCPU-minutes.", "A calculation may also rest on runs that weren't added for it."]}}